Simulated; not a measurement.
{"formula": "MnPd5Sn", "space_group": "P4/mmm", "property": "magnetic ground state among collinear orders", "method": {"name": "r²SCAN", "program": "dft", "known_error": "On metals of V to Ni other than oxides and halides in our tests, it told rightly whether a magnet has a net moment or is an antiferromagnet in 82 of 96, made strong magnets' net moments 14% too large on average, and gave moments to 13 of 22 that have no magnetic order. Its competing phases and elements may have used any of our builds. Put on one zero, their energies agreed within 0.13 meV per atom in nine of ten, but about one magnetic run in fifty ended in another state."}, "notes": ["The moments are spins alone, and a site's is that within a sphere whose radius is about 0.4 of its atom's shortest bond.", "A label such as Pd1 counts that element's sites, in the structure's order.", "The values with spin–orbit coupling rest on a further run, with no atom moved and the spins started along c. All the others leave it out.", "The polarisation is averaged over about 0.1 eV.", "Moments that are too large can reverse the polarisation's sign, as they do in iron.", "In our tests r²SCAN made most magnetic metals' net moments too large, a few by over half. A weak moment can be several times too large, and even a large one may not be real."], "caution": "Some of these results are doubtful; see the notes after them.", "values": {"magnetic_order": "ferromagnetic", "kind_of_order_is_decided_in_this_method": true, "net_moment_μB_per_formula_unit": 4.39, "magnetisation_T": 0.44, "site_moments_μB": {"Mn": 4.2, "Pd1": 0.07, "Pd2": 0.04}, "spin_polarisation_at_fermi_level_percent": 3, "with_spin_orbit": {"sizes_of_spin_moments_μB": {"Mn": 4.18}, "net_spin_moment_μB_per_formula_unit": 4.3}, "without_it_on_the_same_k_points": {"sizes_of_spin_moments_μB": {"Mn": 4.18}, "net_spin_moment_μB_per_formula_unit": 4.3}, "list_of_orders": [{"order": "parallel spins", "energy_meV_per_magnetic_atom": 0}, {"order": "spins opposed in none of the Mn–Mn pairs at 3.96 Å and half at 7.44 Å", "energy_meV_per_magnetic_atom": 14.4}, {"order": "spins opposed in half of the Mn–Mn pairs at 3.96 Å and none at 7.44 Å", "energy_meV_per_magnetic_atom": 30}, {"order": "spins opposed in none of the Mn–Mn pairs at 3.96 Å and all at 7.44 Å", "energy_meV_per_magnetic_atom": 36}, {"order": "spins opposed in all of the Mn–Mn pairs at 3.96 Å and all at 7.44 Å", "energy_meV_per_magnetic_atom": 47}]}, "structure": {"cell": {"a": 3.959, "c": 7.437}, "sites": [["Mn", "1a", 0, 0, 0], ["Pd", "1c", 0.5, 0.5, 0], ["Pd", "4i", 0, 0.5, 0.2595], ["Sn", "1d", 0.5, 0.5, 0.5]], "relaxed_in": "r²SCAN", "starting_structure": "a calculated one from the Alexandria database"}, "ground_state": {"method": "r²SCAN", "program": "dft", "energy_above_hull_meV_per_atom": 78}, "notes_on_the_results": {"notes": ["By their coarse meshes of k-points, the list's energies can be several meV off.", "This is the lowest state found from seven collinear starts. The list's distances and energies, per Mn, are from rougher runs with fewer k-points, on the structure relaxed from parallel spins. With the two compared states relaxed and with the full k-points, the best other state lies 10.6 meV per Mn higher. The best other state turns over less often than the simplest orders do, as with two layers up and two down, or unevenly, as with one spin in four. Against parallel spins, the lowest of the simplest lies at +36 meV per Mn with the full k-points. The list leaves out further states, from +42 up."]}}